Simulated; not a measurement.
{"formula": "BiPO4", "space_group": "P2_1/m", "property": "Bader charges", "method": {"name": "r²SCAN, with Bader's analysis of the density", "program": "our DFT code", "known_error": "In our tests on over 100 crystals, our DFT code's and VASP's mean charges of an element differed by 0.01 e in the median, and by about 0.3 e at most, in perchlorates, where our DFT code's match a calculation with all the electrons."}, "notes": ["A Bader charge is not an oxidation state: in a salt it's usually smaller, and in an alloy it also counts how the atoms share the space.", "Our own script averages the atoms' charges, and gives any maximum of the density on a bond between two like atoms of a non-metal or metalloid to those atoms.", "The values leave out spin–orbit coupling.", "The remaining notes are on the crystal's structure and ground state.", "With spin–orbit coupling a gap in r²SCAN is usually too narrow, so it needn't be nearer the real one than the gap without."], "structure": {"cell": {"a": 4.729, "b": 7.105, "c": 4.883, "beta": 96.71}, "sites": [["Bi", "2e", 0.1627, 0.25, 0.1398], ["P", "2e", 0.6934, 0.25, 0.6258], ["O", "2e", 0.3676, 0.25, 0.6049], ["O", "2e", 0.764, 0.25, 0.3239], ["O", "4f", 0.174, 0.5801, 0.2095]], "relaxed_in": "r²SCAN", "starting_structure": "a measured one from the Crystallography Open Database"}, "values": {"mean_charges_e": {"Bi": 2.16, "P": 3.87, "O": -1.51}, "mean_basin_volumes_Å3": {"Bi": 17.9, "P": 2.8, "O": 15.2}}, "ground_state": {"method": "r²SCAN", "program": "our DFT code", "energy_above_hull_meV_per_atom": 0, "magnetic_order": "none"}, "notes_on_the_results": {"notes": ["The remaining notes are on the crystal's structure and ground state.", "Without spin–orbit coupling, a wide gap in r²SCAN of an oxide of Bi is typically within about 10% of the measured edge of absorption."]}, "run_times": {"this_property": ["Our DFT code, r²SCAN single point with Bader charges (12 atoms, 240 k-points): 11 s on 4 vCPUs (AMD EPYC)."]}}